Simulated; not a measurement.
{"formula": "SrNiIrSn2", "space_group": "I-4m2", "property": "Mössbauer parameters", "of": {"nucleus": "193Ir"}, "method": {"name": "r²SCAN", "program": "dft", "known_error": "These runs use the DFT code's usual PAW data, as the ground state did."}, "notes": ["The hyperfine field rests on the calculated magnetic order, leaves out its orbital and dipolar parts, which can be as large, and isn't given as a value. It has hardly been tested at this nucleus, and may be several times off.", "Spin–orbit coupling is left out, which can move the gradients at and beside Ir and Sn. In our tests it moved some heavy elements' by next to nothing, and Bi's in Bi₂Se₃ by over half.", "The gradients are those of the magnetic state, whose order, uneven filling of the orbitals or slight distortion can give a site a gradient or an asymmetry that the structure's symmetry forbids."], "caution": "The crystal's structure or ground state is in some doubt; see the notes after the results.", "values": {"sites": {"Ir": {"isomer_shift_mm_per_s": -0.45, "quadrupole_splitting_mm_per_s": -1.35, "Vzz_1e21_V_per_m2": -8.76, "asymmetry": 0, "Vzz_axis": "along c", "contact_hyperfine_field_T": null}}}, "structure": {"cell": {"a": 4.421, "c": 11.382}, "sites": [["Sr", "2a", 0, 0, 0], ["Ni", "2c", 0, 0.5, 0.25], ["Ir", "2d", 0, 0.5, 0.75], ["Sn", "4e", 0, 0, 0.3676]], "relaxed_in": "r²SCAN", "starting_structure": "a calculated one from the Alexandria database"}, "ground_state": {"method": "r²SCAN", "program": "dft", "energy_above_hull_meV_per_atom": 92, "magnetic_order": "antiferromagnetic", "kind_of_order_is_decided_in_this_method": false}, "notes_on_the_results": {"notes": ["The parameters are for atoms at rest. Velocities are for the γ ray of 73 keV. The splitting has the sign of eQVzz, for the ground level's tabulated quadrupole moment Q of +751 mb (Stone, IAEA, INDC(NDS)-0833, 2021).", "At Ir the calculation gives a contact hyperfine field of size 51.2 T.", "By Löwdin's projections in the DFT code, Ir's d orbitals hold 8.22 electrons, and dxy + dx²−y² − (dxz + dyz)/2 − dz² is −0.13, with z along the axis of Vzz. These counts move charge from anions to cations, so they compare only between sites with like neighbours, and to about 0.03 electron. A positive imbalance makes Vzz more positive, but uneven p orbitals, which aren't counted, often outweigh it.", "The isomer shift is against Ir metal, from the density at the nucleus by a straight line that is fitted to the measured shifts of 7 sites. So few sites make the known error itself unsure, and five of them are complex ions, which we calculated in salts of our own choice.", "The remaining notes are on the crystal's structure and ground state.", "The magnetic order is undecided, since the lowest states are too close to rank with confidence. Only some starts reach its moments, and DFT often gives such a metal moments that the real one lacks, so this one's may not be real."]}, "run_times": {"this_property": ["r²SCAN single point with electric field gradients (10 atoms, 1,690 k-points, spin-polarised): 48 s on 16 vCPUs (Intel Xeon).", "r²SCAN single point with electric field gradients on a coarser k-mesh as a check (10 atoms, 800 k-points, spin-polarised): 3.5 min on 4 vCPUs (Intel Xeon).", "r²SCAN single point (10 atoms, 432 k-points, spin-polarised): 52 s on 16 vCPUs (Intel Xeon).", "Together these used 41 vCPU-minutes."]}}